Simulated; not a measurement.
{"property": "hyperfine couplings of a paramagnetic defect, as ESR and ENDOR would see them", "host": "Hf₀.₅Zr₀.₅O₂ in hafnia's polar orthorhombic form, with Hf and Zr in alternate (001) planes", "formula": "HfZrO4", "defect": "C on a site of O next to La on a site of Hf", "symbol": "C_O–La_Hf", "charge": 0, "spin_S": "1/2", "lies_on": "site 4 of O's 4 kinds (2 Hf and 2 Zr at a mean 2.19 Å in the crystal)", "method": "Every coupling is calculated by DFT, and not measured, in the plane-wave PAW program VASP 6.6.1 (a patched build), with the tensors as in Szász, Hornos, Marsman and Gali (Phys. Rev. B 88, 075202). Each is under its method's name: the screened hybrid HSE06; DD-PBE0, an unscreened hybrid with a share of 1/ε∞ = 0.205 of exact exchange (with ε∞ from r²SCAN in our DFT code); the meta-GGA r²SCAN; or the GGA PBEsol. With less exact exchange a trapped carrier tends to spread further. The cell has 144 sites, on r²SCAN's lattice from our DFT code, with the Γ point alone, a cutoff of 400 eV and the PAW files C, Hf_sv, La_GW, O and Zr_sv_GW. The starting structure and the spin came from an earlier search over sites, shapes and spins, in r²SCAN and HSE06 in our DFT code. HSE06 relaxed it at that spin, aiming at forces under 0.05 eV/Å. Each method was then made self-consistent at that one structure and spin, from HSE06's orbitals. The contact term includes VASP's perturbative term for the core's polarisation at C and O, which VASP finds with a GGA's potential in every method. It leaves out the frozen core's polarisation at Hf, La and Zr. No quadrupole coupling is given for La and Hf, as the field gradient there depends too much on the PAW file or on spin–orbit coupling. The calculation is scalar-relativistic, with no spin–orbit coupling, and so has no g shift and no orbital term. It has no vibrations either. Nuclear spins, moments and abundances are from EasySpin's table, after Stone (IAEA INDC(NDS)-0658 and 0650).", "lab_check": "For nuclei other than transition-metal guests' own, the method passed its check against 73 measured couplings of 45 centres: HSE06's median error in a coupling's size was 7%, with 65 within 30%. DD-PBE0's was 7%, r²SCAN's 10% and PBEsol's 19%. HSE06's median error in 16 measured quadrupole couplings' sizes was 8%, and 58 of 71 centres had the point group of their source's model. Signs weren't checked, and many of the measured values were read from abstracts or from others' tables. Another 8 measured centres have no finished calculation.", "known_error": "In tests in HSE06 on a few centres, the largest coupling of the atom with the most spin changed by up to 7% in a cell twice as large (5 centres, in SiC, AlN, Si₃N₄ and HfO₂), by up to 3% with a higher cutoff and finer grids (9 centres), and by under 1% when relaxed further (10). In the first two of those tests, weaker couplings changed by up to 11% and 6%. All of those were at the Γ point. For five more centres in smaller cells of InGaZnO₄, In₂O₃ and ZnO, three of them at a mean-value point, the higher cutoff and finer grids changed none by over 4%. In narrower gaps the spin reaches further, and the errors are larger: for Se⁺ in Si, in PBEsol, 512 sites on a mesh changed the nearest Si's coupling by about 20%, and a weaker one by over a factor of two. Each PAW file was tested on a few small radicals or free ions, against all-electron X2C in PySCF in the same functional, with the coupling's operator by our own code. Each isotope below has VASP's error in a for the worst test with s-like spin, and for the worst with pure p or d spin, whose a comes from polarisation alone, where there was such a test. Those errors are percentages of the all-electron HSE06 value, and a positive one lies on the side away from zero. With p or d spin, much of r²SCAN's and PBEsol's difference from HSE06 in a is this error in the core's treatment, so b and the atoms' spins compare the functionals more fairly. The field gradients weren't tested in that way. Quadrupole couplings of B, Zn, Ga, Ge and In may be somewhat off. Searching 61 defects again, with three times the random moves, found a lower state at 7 of their 183 stable charges (4%).", "definitions": "Couplings are for H = S·A·I, with the state's whole spin S, and include the sign of the isotope's magnetic moment. The isotropic part a is the contact term. The axial part b is half of the dipolar principal value of largest size, so an axial tensor has a + 2b along its axis and a − b across it. At g = 2, 28.0 MHz splits a line by 1 mT. Vzz is the electric field gradient's principal value of largest size, and η is |Vxx − Vyy|/|Vzz|. In the methods other than HSE06, b and Vzz are from the principal values whose axes lie nearest to HSE06's. An atom's spin is the net spin, in electrons, of all the space that is nearer to it than to any other atom, so a vacancy's is shared among its neighbours. The parts by angular momentum are those within its PAW sphere, which misses much of a diffuse orbital and can take in some of a neighbour's. Places are in Å from the defect's middle. They and the axes are in the Cartesian frame of the primitive cell below. A small v is a vacancy.", "notes": ["In the search this charge was never the lowest, at any Fermi level in the gap, so it would be seen only out of equilibrium, as after light or irradiation.", "A small a of Zr is rough, and wasn't used in finding the point group. The couplings were calculated with VASP's fine grid doubled. "], "structure_in_HSE06": {"in_words": "One C lies 0.88 Å from a 4-fold site of O, with 1 O at 1.40 Å, 2 Zr at 2.15 to 2.59 Å, 1 Hf at 2.17 Å and 1 La at 2.58 Å. One La lies on a 7-fold site of Hf, with 7 O at 2.29 to 2.79 Å and 1 C at 2.58 Å. Those two atoms are 2.58 Å apart. Of the host's other atoms, these have drawn together: Zr–O from 3.23 to 2.58 Å.", "atoms_as_element_x_y_z_spin": ["C -0.68 -0.89 0.64 0.60", "La 0.68 0.89 -0.64 0.02", "O -1.19 -2.13 1.04 0.13", "Zr 0.83 -1.59 2.00 0.00", "Hf -1.98 -1.44 -1.01 0.02", "O -0.12 2.76 -1.68 0.00", "O 1.47 1.96 1.31 0.00", "O 1.98 -0.54 -2.11 0.00", "O 2.26 -0.48 0.61 0.01", "O -0.88 -0.17 -2.18 0.01", "O 2.62 2.03 -1.64 0.00", "O -0.70 -0.04 3.04 0.04", "Zr -2.17 0.91 1.75 0.08", "O -3.23 -0.42 0.39 0.01", "O -1.13 2.42 0.84 0.01", "O -0.12 -2.51 -1.61 0.03"]}, "spin_on_all_atoms_by_element": {"HSE06": {"C": 0.59, "Hf": 0.03, "La": 0.02, "O": 0.28, "Zr": 0.09}, "DD-PBE0": {"C": 0.59, "Hf": 0.03, "La": 0.02, "O": 0.28, "Zr": 0.09}, "r²SCAN": {"C": 0.59, "Hf": 0.03, "La": 0.02, "O": 0.28, "Zr": 0.09}, "PBEsol": {"C": 0.53, "Hf": 0.03, "La": 0.02, "O": 0.32, "Zr": 0.1}}, "isotopes": {"¹³C": {"I": "1/2", "γ/2π_MHz/T": 10.708, "natural_abundance_percent": 1.07, "tests_on_radicals": {"with s-like spin": {"all_electron_a_in_HSE06_MHz": 288, "VASP's_error_percent": {"HSE06": 1, "r²SCAN": 9, "PBEsol": 5}}, "with pure p spin": {"all_electron_a_in_HSE06_MHz": 83.2, "VASP's_error_percent": {"HSE06": 5, "r²SCAN": 40, "PBEsol": 19}}, "VASP's_error_in_b_in_HSE06_percent": 3}}, "¹³⁹La": {"I": "7/2", "γ/2π_MHz/T": 6.061, "Q_barn": 0.2, "natural_abundance_percent": 99.91, "tests_on_radicals": {"with pure d spin": "none", "with s-like spin": {"all_electron_a_in_HSE06_MHz": 2920, "VASP's_error_percent": {"HSE06": -8, "r²SCAN": -11, "PBEsol": -17}}, "VASP's_error_in_b_in_HSE06_percent": -2}}, "¹⁷O": {"I": "5/2", "γ/2π_MHz/T": -5.774, "Q_barn": -0.0256, "natural_abundance_percent": 0.038, "tests_on_radicals": {"with s-like spin": {"all_electron_a_in_HSE06_MHz": -275, "VASP's_error_percent": {"HSE06": 3, "r²SCAN": 15, "PBEsol": 6}}, "with pure p spin": {"all_electron_a_in_HSE06_MHz": -58.8, "VASP's_error_percent": {"HSE06": 5, "r²SCAN": 69, "PBEsol": 19}}, "VASP's_error_in_b_in_HSE06_percent": 2}}, "⁹¹Zr": {"I": "5/2", "γ/2π_MHz/T": -3.975, "Q_barn": -0.176, "natural_abundance_percent": 11.22, "tests_on_radicals": {"with pure d spin": {"all_electron_a_in_HSE06_MHz": 241, "VASP's_error_percent": {"HSE06": 16, "r²SCAN": 58}}, "with s-like spin": {"all_electron_a_in_HSE06_MHz": -255, "VASP's_error_percent": {"HSE06": -12, "r²SCAN": -9, "PBEsol": -10}}, "VASP's_error_in_b_in_HSE06_percent": 0}}, "¹⁷⁷Hf": {"I": "7/2", "γ/2π_MHz/T": 1.728, "Q_barn": 3.37, "natural_abundance_percent": 18.6, "tests_on_radicals": {"with pure d spin": "none", "with s-like spin": {"all_electron_a_in_HSE06_MHz": 511, "VASP's_error_percent": {"HSE06": 10, "r²SCAN": 10, "PBEsol": 12}}, "VASP's_error_in_b_in_HSE06_percent": -7}}}, "about_the_shells": "No symmetry was imposed on the runs. The approximate point group has those of the crystal's operations that keep the nearby atoms within 0.07 Å (0.2 Å in a flexible network, if its bonds match), and the main spins and their couplings within 15%, in HSE06 or on a mesh if one was run. Spins and tensors are averaged over it, since the supercell and its k-point often have less symmetry than the defect. Where they split like nuclei by more than that, the group found is too low. A shell is the nuclei of one element that lie about as far from the defect's middle and whose principal values match within about 5% of the largest, by symmetry or by chance. Its values are their mean, and its place, neighbours and axis are those of one of them. Only the defect's own atoms, those with the most spin and the most strongly coupled are given, and none that lies nearly as close to the defect's image in the next cell. The values are for one frozen structure, whose spin can be gathered on fewer atoms than ESR finds. A real centre that hops or tunnels between like distortions shows their average, and one on another of the host's sites may differ.", "approximate_point_group": "C1", "shells": [{"nucleus": "¹³C", "count": 1, "role": "the defect's own and the one with the most spin in HSE06", "place_Å": "-0.68 -0.89 0.64", "neighbours": "1 O at 1.40 Å, 2 Zr at 2.15 to 2.59 Å, 1 Hf at 2.17 Å and 1 La at 2.58 Å", "spin_on_each_atom": {"HSE06": 0.595, "DD-PBE0": 0.587, "r²SCAN": 0.587, "PBEsol": 0.529}, "spin_in_its_sphere_in_HSE06": {"s": 0.015, "p": 0.293}, "isotropic_a_MHz": {"HSE06": 36.4, "DD-PBE0": 33.9, "r²SCAN": 89.2, "PBEsol": 28.4}, "core's_part_of_a_in_HSE06_MHz": -62.7, "axial_b_MHz": {"HSE06": 55.3, "DD-PBE0": 54.7, "r²SCAN": 57.2, "PBEsol": 48.2}, "principal_values_in_HSE06_MHz": [147, -21.4, -16.3], "axis_of_b_in_HSE06": "-0.53 0.46 0.71"}, {"nucleus": "¹³⁹La", "count": 1, "role": "the defect's own", "place_Å": "0.68 0.89 -0.64", "from_the_nearest_atom_with_the_most_spin_Å": 2.58, "neighbours": "7 O at 2.29 to 2.79 Å and 1 C at 2.58 Å", "spin_on_each_atom": {"HSE06": 0.017, "DD-PBE0": 0.017, "r²SCAN": 0.016, "PBEsol": 0.021}, "spin_in_its_sphere_in_HSE06": {"p": 0.002, "d": 0.006, "f": 0.003}, "isotropic_a_MHz": {"HSE06": -17.9, "DD-PBE0": -17.7, "r²SCAN": -22.3, "PBEsol": -14.2}, "axial_b_MHz": {"HSE06": 7.24, "DD-PBE0": 7.28, "r²SCAN": 7.69, "PBEsol": 7.32}, "principal_values_in_HSE06_MHz": [-27.6, -22.8, -3.46], "axis_of_b_in_HSE06": "-0.12 0.99 0.07"}, {"nucleus": "¹⁷O", "count": 1, "place_Å": "-1.19 -2.13 1.04", "from_the_nearest_atom_with_the_most_spin_Å": 1.4, "neighbours": "1 C at 1.40 Å, 1 Hf at 2.30 Å and 2 Zr at 2.30 Å", "spin_on_each_atom": {"HSE06": 0.133, "DD-PBE0": 0.134, "r²SCAN": 0.13, "PBEsol": 0.137}, "spin_in_its_sphere_in_HSE06": {"s": 0.002, "p": 0.1}, "isotropic_a_MHz": {"HSE06": -15.0, "DD-PBE0": -13.3, "r²SCAN": -25.4, "PBEsol": -5.13}, "core's_part_of_a_in_HSE06_MHz": 18.5, "axial_b_MHz": {"HSE06": -22.7, "DD-PBE0": -22.6, "r²SCAN": -20.9, "PBEsol": -21.9}, "principal_values_in_HSE06_MHz": [-60.3, 8.38, 7.04], "axis_of_b_in_HSE06": "-0.61 0.36 0.71", "quadrupole_coupling_eQVzz/h_MHz": {"HSE06": -7.03, "DD-PBE0": -6.96, "r²SCAN": -6.99, "PBEsol": -6.4}, "η_in_HSE06": 0.39}, {"nucleus": "⁹¹Zr", "count": 1, "place_Å": "-2.17 0.91 1.75", "from_the_nearest_atom_with_the_most_spin_Å": 2.59, "neighbours": "6 O at 2.05 to 2.18 Å and 1 C at 2.59 Å", "spin_on_each_atom": {"HSE06": 0.076, "DD-PBE0": 0.076, "r²SCAN": 0.075, "PBEsol": 0.077}, "spin_in_its_sphere_in_HSE06": {"s": 0.009, "p": 0.005, "d": 0.04, "f": 0.001}, "isotropic_a_MHz": {"HSE06": -36.2, "DD-PBE0": -33.5, "r²SCAN": -31.5, "PBEsol": -28.4}, "axial_b_MHz": {"HSE06": -8.87, "DD-PBE0": -8.86, "r²SCAN": -8.77, "PBEsol": -8.51}, "principal_values_in_HSE06_MHz": [-53.9, -28.8, -25.8], "axis_of_b_in_HSE06": "-0.59 0.63 0.51", "quadrupole_coupling_eQVzz/h_MHz": {"HSE06": -26.9, "DD-PBE0": -26.7, "r²SCAN": -27.0, "PBEsol": -24.9}, "η_in_HSE06": 0.89}, {"nucleus": "¹⁷O", "count": 1, "place_Å": "-0.70 -0.04 3.04", "from_the_nearest_atom_with_the_most_spin_Å": 2.55, "neighbours": "2 Hf at 2.13 to 2.24 Å and 2 Zr at 2.17 to 2.41 Å", "spin_on_each_atom": {"HSE06": 0.043, "DD-PBE0": 0.044, "r²SCAN": 0.045, "PBEsol": 0.049}, "spin_in_its_sphere_in_HSE06": {"s": 0.002, "p": 0.032}, "isotropic_a_MHz": {"HSE06": -17.5, "DD-PBE0": -16.9, "r²SCAN": -19.6, "PBEsol": -13.6}, "core's_part_of_a_in_HSE06_MHz": 5.3, "axial_b_MHz": {"HSE06": -6.9, "DD-PBE0": -6.97, "r²SCAN": -7.28, "PBEsol": -7.39}, "principal_values_in_HSE06_MHz": [-31.3, -10.7, -10.5], "axis_of_b_in_HSE06": "-0.22 0.37 0.90", "quadrupole_coupling_eQVzz/h_MHz": {"HSE06": -1.11, "DD-PBE0": -1.09, "r²SCAN": -1.09, "PBEsol": -0.94}, "η_in_HSE06": 0.59}, {"nucleus": "¹⁷O", "count": 1, "place_Å": "-0.12 -2.51 -1.61", "from_the_nearest_atom_with_the_most_spin_Å": 2.83, "neighbours": "2 Hf at 2.02 to 2.23 Å and 1 Zr at 2.14 Å", "spin_on_each_atom": {"HSE06": 0.025, "DD-PBE0": 0.026, "r²SCAN": 0.027, "PBEsol": 0.03}, "spin_in_its_sphere_in_HSE06": {"s": 0.001, "p": 0.015}, "isotropic_a_MHz": {"HSE06": -7.0, "DD-PBE0": -6.78, "r²SCAN": -8.83, "PBEsol": -5.6}, "core's_part_of_a_in_HSE06_MHz": 2.6, "axial_b_MHz": {"HSE06": -3.43, "DD-PBE0": -3.48, "r²SCAN": -3.83, "PBEsol": -3.86}, "principal_values_in_HSE06_MHz": [-13.9, -3.67, -3.48], "axis_of_b_in_HSE06": "0.22 0.78 0.58", "quadrupole_coupling_eQVzz/h_MHz": {"HSE06": 1.81, "DD-PBE0": 1.76, "r²SCAN": 1.62, "PBEsol": 1.47}, "η_in_HSE06": 0.38}, {"nucleus": "⁹¹Zr", "count": 1, "place_Å": "0.83 -1.59 2.00", "from_the_nearest_atom_with_the_most_spin_Å": 2.15, "neighbours": "7 O at 2.00 to 2.58 Å and 1 C at 2.15 Å", "spin_on_each_atom": {"HSE06": 0.002, "DD-PBE0": 0.003, "r²SCAN": 0.002, "PBEsol": 0.007}, "spin_in_its_sphere_in_HSE06": {"s": -0.002, "d": -0.001}, "isotropic_a_MHz": {"HSE06": 9.4, "DD-PBE0": 9.03, "r²SCAN": 10.1, "PBEsol": 8.56}, "axial_b_MHz": {"HSE06": -1.31, "DD-PBE0": -1.3, "r²SCAN": -1.36, "PBEsol": -1.3}, "principal_values_in_HSE06_MHz": [11.4, 10.0, 6.79], "axis_of_b_in_HSE06": "0.25 -0.07 0.97", "quadrupole_coupling_eQVzz/h_MHz": {"HSE06": -39.4, "DD-PBE0": -39.2, "r²SCAN": -38.6, "PBEsol": -38.1}, "η_in_HSE06": 0.99}, {"nucleus": "¹⁷⁷Hf", "count": 1, "place_Å": "-1.98 -1.44 -1.01", "from_the_nearest_atom_with_the_most_spin_Å": 2.17, "neighbours": "6 O at 2.00 to 2.30 Å and 1 C at 2.17 Å", "spin_on_each_atom": {"HSE06": 0.02, "DD-PBE0": 0.021, "r²SCAN": 0.019, "PBEsol": 0.022}, "spin_in_its_sphere_in_HSE06": {"p": 0.001, "d": 0.018}, "isotropic_a_MHz": {"HSE06": 3.53, "DD-PBE0": 3.63, "r²SCAN": 0.16, "PBEsol": 2.79}, "axial_b_MHz": {"HSE06": 2.05, "DD-PBE0": 2.06, "r²SCAN": 1.97, "PBEsol": 1.93}, "principal_values_in_HSE06_MHz": [7.64, 2.06, 0.9], "axis_of_b_in_HSE06": "0.82 0.30 0.49"}], "agreement_between_methods": {"about": "Each is against HSE06. The overlap is 1 − Σ|s − s′|/Σ(|s| + |s′|) over all atoms, and is 1 where their spins are the same. The counts and the mean are over the shells above that have a principal value of 5 MHz or more in HSE06, and the mean is of the changes' sizes, in the principal value whose axis lies nearest to that of HSE06's largest. DD-PBE0 has nearly HSE06's share of exact exchange in this host, so their agreement is little test.", "DD-PBE0": {"overlap_of_the_atoms'_spins": 0.99, "shells_with_the_same_sign_of_a": "8 of 8", "same_strongest_shell": true, "mean_change_in_the_largest_principal_value_percent": 2}, "r²SCAN": {"overlap_of_the_atoms'_spins": 0.98, "shells_with_the_same_sign_of_a": "8 of 8", "same_strongest_shell": true, "mean_change_in_the_largest_principal_value_percent": 20}, "PBEsol": {"overlap_of_the_atoms'_spins": 0.93, "shells_with_the_same_sign_of_a": "8 of 8", "same_strongest_shell": true, "mean_change_in_the_largest_principal_value_percent": 13}}, "host_crystal": {"space_group": "Pc", "primitive_cell_Å": ["0.0000 5.0511 0.0000", "-0.0077 0.0000 5.0781", "5.2654 0.0000 -0.0080"], "supercell_matrix": [[-2, 1, -1], [1, -2, -1], [-1, -2, 1]], "nearest_image_Å": 12.5}, "run_times": ["a rough start in PBEsol or PBEsol+U, an HSE06 relaxation, and the couplings in HSE06 and then in the three other methods, in VASP (144 atoms): 14,217 s on 16 vCPUs (Intel Xeon)."]}